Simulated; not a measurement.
{"title": "Ligand exchange on a hydrogen-ended face, on Ge(100)-(2×1), with one H on each dimer atom: ZnEt₂ binds at Ge–H and loses Et as C₂H₆", "sort": "ligand exchange on a hydrogen-ended face", "process": "Steps of this sort occur in a precursor's half-cycle of atomic layer deposition. These molecules and this surface are one of many combinations that were calculated for comparison, and need not be a working process.", "equation": "Ge–H* + ZnEt₂ → Ge–ZnEt* + C₂H₆", "notation": "A star marks what is bound to the surface. Et is ethyl.", "surface": "Ge(100)-(2×1), with one H on each dimer atom", "molecules": ["ZnEt₂, diethylzinc (DEZ)", "C₂H₆, ethane"], "series": [{"series": "on several surfaces: ZnEt₂ binds at X–H and loses Et as C₂H₆", "what_changes": "the surface", "here": "Ge(100)-(2×1), with one H on each dimer atom"}], "method": {"slab": "The slab was cut from the bulk crystal, with 7 atomic layers and an H-capped back. The lowest 2 layers and their H are held. The cell has r²SCAN+rVV10's own lattice constants. For this record DFT relaxed all but the 32 held atoms of the slab's 80 (Ge₅₆H₂₄), in a periodic cell of 11.31 by 11.31 Å at 90° (1.28 nm²) that is 27.5 Å high.", "dft": "Plane-wave PAW DFT in our DFT code, with a cutoff of 510 eV (around which the plane waves fade out), a 2×2 mesh of k-points shifted from Γ by 0.5 and 0.5 of a step, Gaussian smearing of 0.01 eV and a dipole correction. Each gas is one molecule in a box, at the same cutoff. Structures were converged on r²SCAN+rVV10's own forces, to 0.03 eV/Å unless a doubt says otherwise, by our optimiser, in which a learned potential only chooses the next point. Each energy is then a single point with a search for lower electronic states, magnetic ones included. The values in HSE06-D3(BJ), rev-vdW-DF2, RPBE and ωB97M-V are such single points on r²SCAN+rVV10's structures, and not those methods' own minima or saddles. RPBE has no dispersion term, so can put a state that dispersion binds, as it does a large adsorbed molecule, far too high.", "search": "Paths were searched with the potential PET-MAD (PET-MAD-S 1.6, learned from r²SCAN without spin), with D3(BJ) added. From 2 choices of reacting atoms it relaxed 224 poses with the bonds half made, tried to climb from 32 of them to saddles, and drove the bonds from 20 other starts, and found 19 paths, repeats included. A second learned potential made 159 further searches for saddles and relaxed 200 poses of the adsorbed gas. The path that is given began as the second potential's proposal. 8 of the lowest paths were then tried in DFT. The record gives one that runs downhill from the gas if there is one, and otherwise the lowest, preferring those without side reactions. Each saddle has a negative curvature in DFT, and was followed down on both sides. A lower path, or another reaction altogether, may exist. Any barrier between the gas and the path's start wasn't searched for in DFT.", "clusters": "A value “on a cluster” is the slab's in ωB97M-V, plus the named method's less ωB97M-V's on C4H20Ge4Zn, which is cut from each structure around the reacting atoms, with H on its 8 cut bonds. A gas is its own cluster. Those runs are our DFT code's, all-electron and scalar-relativistic, with the functionals in x2c-TZVPPall with added diffuse functions, and with no counterpoise correction. CCSD(T) is on restricted Hartree–Fock orbitals, with a frozen core and frozen natural orbitals, in x2c-TZVPPall, and MP2 adds the step to x2c-QZVPPall with diffuse functions, without extrapolating. Whatever the cluster leaves out, such as most of a molecule's binding by dispersion, stays the hybrid's. As a test of the cut, the change from r²SCAN+rVV10 to ωB97M-V in the barrier differs by 0.04 eV between cluster and slab, or 3% of that value.", "zero_point_terms": "They are harmonic, from the vibrations of 17 atoms at and around the reacting bonds, with all the others held. Each is for r²SCAN+rVV10's own states, and needn't suit a method whose value is between others. None is given for a value whose free molecule isn't wholly among those atoms.", "warnings": "The optimiser's points go through the program's interface for dynamics, which can warn of a trajectory's energy whenever the search jumps to an unrelated structure. A real change of electronic state at a given structure shows against its single point, and is then listed as a doubt."}, "known_errors": ["This sort of step hasn't been checked against measurements. Where 17 of our saddles' energies from the gas were set against experiments, mostly for small molecules on silicon and metals, r²SCAN+rVV10 was off by 0.38 eV on average (70% of their mean size), and too low in 16. On the same structures the error was 0.30 eV (55%) in rev-vdW-DF2, 0.28 eV (51%) in RPBE.", "In 97 random steps of this kind, searched with one potential, a second search with twice the tries found a path more than 0.1 eV lower, or one with no barrier, in 16, where barriers averaged 0.9 eV. Three slower ones hadn't ended, and neither search can find a mechanism that wasn't among its routes.", "On our structures, mostly of non-metals, VASP's single points repeated 133 of r²SCAN+rVV10's barriers to 0.008 eV on average (1% of their mean size), and 159 reaction energies to 0.012 eV (1%). A finer k-mesh moved such values by under 0.01 eV on average (under 1%), and by 0.17 eV at most.", "Energies are electronic ones, extrapolated to no smearing, with no zero-point, thermal or entropy terms and no spin–orbit coupling. They hold for this slab and coverage, and the slab's size wasn't varied for this case."], "reacting_bonds": {"site_and_mechanism": "at a GeH bonded to three Ge, with that group's own hydrogen", "bonds_to_form": ["H74–C90", "Zn81–Ge50"], "bonds_to_break": ["Ge50–H74", "Zn81–C90"]}, "outcome": "One saddle was found on the path.", "values": [{"quantity": "barrier", "definition": "The energy of the saddle less that of the adsorbed complex. The path itself starts 0.09 eV above the latter, and no barrier between those two was calculated.", "eV": {"r²SCAN+rVV10": 1.09, "CCSD(T) on a cluster": 1.37, "HSE06-D3(BJ)": 1.19, "rev-vdW-DF2": 1.05, "RPBE": 0.98, "ωB97M-V": 1.47}, "agreement": "The slab's 4 methods with dispersion span 0.42 eV, or 39% of r²SCAN+rVV10's value.", "zero_point_term_to_add_eV": {"r²SCAN+rVV10": -0.03}}, {"quantity": "saddle's energy from the gas", "definition": "The energy of the saddle less that of the reactants apart. It's negative where the saddle lies below the gas's level.", "eV": {"r²SCAN+rVV10": 0.52, "CCSD(T) on a cluster": 0.74, "HSE06-D3(BJ)": 0.5, "rev-vdW-DF2": 0.6, "RPBE": 1.45, "ωB97M-V": 0.86}, "agreement": "The slab's 4 methods with dispersion agree on the sign, and span 0.36 eV, or 69% of r²SCAN+rVV10's value. RPBE, without dispersion, has the same sign as r²SCAN+rVV10."}, {"quantity": "reverse barrier", "definition": "The energy of the saddle less that of the path's end.", "eV": {"r²SCAN+rVV10": 2.05, "CCSD(T) on a cluster": 2.29, "HSE06-D3(BJ)": 2.18, "rev-vdW-DF2": 2.05, "RPBE": 2.27, "ωB97M-V": 2.39}, "agreement": "The slab's 4 methods with dispersion span 0.34 eV, or 17% of r²SCAN+rVV10's value.", "zero_point_term_to_add_eV": {"r²SCAN+rVV10": -0.15}}, {"quantity": "largest rise", "definition": "Each method's own largest rise from one state to a later one, between the reactants and the products, among the states that it calculated. In r²SCAN+rVV10 it's from the adsorbed complex to the saddle.", "eV": {"r²SCAN+rVV10": 1.09, "CCSD(T) on a cluster": 1.37, "HSE06-D3(BJ)": 1.19, "rev-vdW-DF2": 1.05, "RPBE": 1.45, "ωB97M-V": 1.47}, "agreement": "The slab's 4 methods with dispersion span 0.42 eV, or 39% of r²SCAN+rVV10's value.", "zero_point_term_to_add_eV": {"r²SCAN+rVV10": -0.03}}, {"quantity": "adsorption energy", "definition": "The energy of the adsorbed complex less that of the reactants apart. It's negative where the gas binds, before it reacts. Only places near the reacting sites were searched.", "eV": {"r²SCAN+rVV10": -0.58, "CCSD(T) on a cluster": -0.63, "HSE06-D3(BJ)": -0.69, "rev-vdW-DF2": -0.45, "RPBE": 0.47, "ωB97M-V": -0.61}, "agreement": "The slab's 4 methods with dispersion agree on the sign, and span 0.24 eV, or 41% of r²SCAN+rVV10's value. RPBE, without dispersion, has the opposite sign to r²SCAN+rVV10."}, {"quantity": "reaction energy", "definition": "The energy of the products apart less that of the reactants apart. It's negative where the step releases energy. The surface after was relaxed from this path's end, and may not be in its lowest form.", "eV": {"r²SCAN+rVV10": -1.29, "CCSD(T) on a cluster": -1.26, "HSE06-D3(BJ)": -1.44, "rev-vdW-DF2": -1.29, "RPBE": -1.06, "ωB97M-V": -1.26}, "agreement": "The slab's 4 methods with dispersion agree on the sign, and span 0.18 eV, or 14% of r²SCAN+rVV10's value. RPBE, without dispersion, has the same sign as r²SCAN+rVV10."}, {"quantity": "reaction energy before anything leaves", "definition": "The energy of the path's end less that of the reactants apart.", "eV": {"r²SCAN+rVV10": -1.53, "CCSD(T) on a cluster": -1.55, "HSE06-D3(BJ)": -1.68, "rev-vdW-DF2": -1.45, "RPBE": -0.82, "ωB97M-V": -1.53}, "agreement": "The slab's 4 methods with dispersion agree on the sign, and span 0.23 eV, or 15% of r²SCAN+rVV10's value. RPBE, without dispersion, has the same sign as r²SCAN+rVV10."}, {"quantity": "desorption energy of what leaves", "definition": "The energy of the products apart less that of the path's end. It includes the surface's relaxation afterwards, and no barrier to it was searched for.", "eV": {"r²SCAN+rVV10": 0.24, "CCSD(T) on a cluster": 0.29, "HSE06-D3(BJ)": 0.24, "rev-vdW-DF2": 0.17, "RPBE": -0.24, "ωB97M-V": 0.27}, "agreement": "The slab's 4 methods with dispersion agree on the sign, and span 0.10 eV, or 42% of r²SCAN+rVV10's value. RPBE, without dispersion, has the opposite sign to r²SCAN+rVV10.", "zero_point_term_to_add_eV": {"r²SCAN+rVV10": -0.03}}], "rate_constants": {"about": "log₁₀ of rates in s⁻¹ over one saddle at one site, by harmonic transition-state theory. Each takes its method's energies, and r²SCAN+rVV10's quantum vibrations of the atoms that the zero-point terms cover, with those under 50 cm⁻¹ raised to that. The spread is that of the methods with dispersion. It isn't the whole error, since tunnelling, other paths, anharmonic motion and the other atoms' entropy are left out. None is given where a barrier is too low for the theory, or from a molecule that the method binds by under 3kT. They haven't been checked against measurements, and aren't rates of growth or etching.", "tables": [{"of": "From the adsorbed complex over the saddle. The molecule can desorb instead, so this doesn't rank gases by how readily they react.", "rates": [{"celsius": 100, "log10_per_second": {"r²SCAN+rVV10": -1.7, "CCSD(T) on a cluster": -5.5, "HSE06-D3(BJ)": -3.0, "rev-vdW-DF2": -1.1, "RPBE": null, "ωB97M-V": -6.8}, "spread_in_decades": 5.7}, {"celsius": 200, "log10_per_second": {"r²SCAN+rVV10": 1.4, "CCSD(T) on a cluster": -1.6, "HSE06-D3(BJ)": 0.4, "rev-vdW-DF2": 1.8, "RPBE": null, "ωB97M-V": -2.6}, "spread_in_decades": 4.4}, {"celsius": 300, "log10_per_second": {"r²SCAN+rVV10": 3.4, "CCSD(T) on a cluster": 0.9, "HSE06-D3(BJ)": 2.5, "rev-vdW-DF2": 3.8, "RPBE": null, "ωB97M-V": 0.1}, "spread_in_decades": 3.7}, {"celsius": 400, "log10_per_second": {"r²SCAN+rVV10": 4.8, "CCSD(T) on a cluster": 2.7, "HSE06-D3(BJ)": 4.1, "rev-vdW-DF2": 5.1, "RPBE": null, "ωB97M-V": 2.0}, "spread_in_decades": 3.1}]}, {"of": "Backwards from the path's end over the saddle. The molecule can desorb instead, so this doesn't rank gases by how readily they react.", "rates": [{"celsius": 100, "log10_per_second": {"r²SCAN+rVV10": -13.6, "CCSD(T) on a cluster": -16.9, "HSE06-D3(BJ)": -15.4, "rev-vdW-DF2": -13.6, "RPBE": null, "ωB97M-V": -18.2}, "spread_in_decades": 4.6}, {"celsius": 200, "log10_per_second": {"r²SCAN+rVV10": -8.2, "CCSD(T) on a cluster": -10.8, "HSE06-D3(BJ)": -9.6, "rev-vdW-DF2": -8.2, "RPBE": null, "ωB97M-V": -11.8}, "spread_in_decades": 3.6}, {"celsius": 300, "log10_per_second": {"r²SCAN+rVV10": -4.6, "CCSD(T) on a cluster": -6.8, "HSE06-D3(BJ)": -5.8, "rev-vdW-DF2": null, "RPBE": null, "ωB97M-V": -7.6}}, {"celsius": 400, "log10_per_second": {"r²SCAN+rVV10": -2.1, "CCSD(T) on a cluster": -4.0, "HSE06-D3(BJ)": -3.1, "rev-vdW-DF2": null, "RPBE": null, "ωB97M-V": -4.7}}]}]}, "notes": ["A separate search over sites and conformers found no product of this equation alone that lies more than 0.05 eV below this path's."], "states": {"about": "All of these are r²SCAN+rVV10's, unless a key names another method. An atom's number is its place in the cell, and a bonded neighbour is any atom within about 1.3 times the sum of the covalent radii, which at a saddle can be a mere contact. Energies count from the surface before the step, with any arriving gas far away. An imaginary wavenumber is from DFT's curvature along a direction that the optimiser's model gave, so its size is a lower limit. Stiff vibrations are the harmonic ones above 1300 cm⁻¹, of the atoms around the reacting bonds alone. Bader's charges are left out where their basins were doubtful, and on a slab with covalent bonds between like atoms, where their signs can mislead. Löwdin's are on another scale, and are too positive by the electrons that their orbitals miss, as their mean shows. A slab's gap and edges are those of the whole thin slab at its k-points, surface states and underside included, so they aren't the material's own. Those points omit Γ, so they can overstate even the slab's gap, and serve only to compare states. Where a molecule has no bound empty level, its LUMO is a state of its box. The dipole is the whole cell's, and is positive where its positive end is on top.", "in_order": [{"state": "the surface before the step", "is": "a minimum", "lengths_Å": {"Ge50–H74": 1.54}, "stiff_vibrations_per_cm": [2048, 2056], "bonded_neighbours_Å": {"Ge50": "H74 1.54, Ge42 2.45, Ge47 2.45, Ge53 2.50", "H74": "Ge50 1.54"}, "loewdin_charges_e": {"Ge50": 0.1, "H74": -0.02, "mean of all atoms": 0.03}, "gap_eV": {"r²SCAN+rVV10": 1.39, "HSE06-D3(BJ)": 1.79}, "band_edges_from_the_vacuum_eV": {"r²SCAN+rVV10": {"highest_filled": -4.93, "lowest_empty": -3.54}, "HSE06-D3(BJ)": {"highest_filled": -5.11, "lowest_empty": -3.32}}, "dipole_e_Å": -0.01}, {"state": "the arriving gas", "is": "a molecule of ZnC₄H₁₀", "lengths_Å": {"Zn81–C90": 1.93}, "bonded_neighbours_Å": {"Zn81": "C83 1.93, C90 1.93", "C90": "H95 1.10, H94 1.10, C89 1.53, Zn81 1.93"}, "loewdin_charges_e": {"Zn81": 1.12, "C90": -0.78, "mean of all atoms": 0.04}, "homo_lumo_gap_eV": {"r²SCAN+rVV10": 5.15, "HSE06-D3(BJ)": 5.59}}, {"state": "the adsorbed complex", "is": "a minimum off the path, the lowest that was found with the gas whole, which may lie at another site", "energy_eV": -0.58, "lengths_Å": {"Zn81–C90": 1.94, "Zn81–H75": 2.4, "Zn81–H74": 2.4}, "bonded_neighbours_Å": {"H74": "Ge50 1.55", "H75": "Ge51 1.55", "Zn81": "C83 1.94, C90 1.94", "C90": "H95 1.10, H94 1.10, C89 1.53, Zn81 1.94"}, "loewdin_charges_e": {"H74": -0.07, "H75": -0.07, "Zn81": 1.15, "C90": -0.76, "mean of all atoms": 0.03}, "gap_eV": {"r²SCAN+rVV10": 1.39, "HSE06-D3(BJ)": 1.79}, "dipole_e_Å": -0.03}, {"state": "the path's start", "is": "a minimum", "energy_eV": -0.48, "lengths_Å": {"H74–C90": 2.96, "Zn81–Ge50": 3.67, "Ge50–H74": 1.55, "Zn81–C90": 1.93}}, {"state": "the saddle", "is": "a saddle", "energy_eV": 0.52, "lengths_Å": {"H74–C90": 1.61, "Zn81–Ge50": 2.72, "Ge50–H74": 1.93, "Zn81–C90": 2.1}, "angles_deg": {"Ge50–H74–C90": 167, "Zn81–C90–H74": 50, "H74–Ge50–Zn81": 36, "C90–Zn81–Ge50": 93}, "imaginary_wavenumber_per_cm": 1139, "bonded_neighbours_Å": {"Ge50": "H74 1.93, Ge47 2.46, Ge42 2.47, Ge53 2.52, Zn81 2.72", "H74": "Zn81 1.63, Ge50 1.93", "Zn81": "H74 1.63, C83 1.93, C90 2.10, Ge50 2.72", "C90": "H95 1.09, H94 1.10, C89 1.52, Zn81 2.10"}, "loewdin_charges_e": {"Ge50": -0.26, "H74": 0.01, "Zn81": 1.28, "C90": -0.64, "mean of all atoms": 0.03}, "gap_eV": {"r²SCAN+rVV10": 1.37, "HSE06-D3(BJ)": 1.76}, "dipole_e_Å": 0.3}, {"state": "the path's end", "is": "a minimum", "energy_eV": -1.53, "lengths_Å": {"H74–C90": 1.09, "Zn81–Ge50": 2.36, "Ge50–H74": 5.45, "Zn81–C90": 3.99}, "bonded_neighbours_Å": {"Ge50": "Zn81 2.36, Ge47 2.46, Ge42 2.46, Ge53 2.51", "H74": "C90 1.09", "Zn81": "C83 1.94, Ge50 2.36", "C90": "H74 1.09, H94 1.09, H95 1.09, C89 1.52"}, "loewdin_charges_e": {"Ge50": -0.42, "H74": 0.19, "Zn81": 1.08, "C90": -0.44, "mean of all atoms": 0.03}, "gap_eV": {"r²SCAN+rVV10": 1.37, "HSE06-D3(BJ)": 1.77}, "dipole_e_Å": 0.17}, {"state": "the surface after the step", "is": "a minimum", "lengths_Å": {"Zn81–Ge50": 2.36}, "stiff_vibrations_per_cm": [1439, 2040, 3018, 3057], "bonded_neighbours_Å": {"Ge50": "Zn81 2.36, Ge42 2.46, Ge47 2.47, Ge53 2.51", "Zn81": "C83 1.94, Ge50 2.36"}, "loewdin_charges_e": {"Ge50": -0.43, "Zn81": 1.07, "mean of all atoms": 0.03}, "gap_eV": {"r²SCAN+rVV10": 1.37, "HSE06-D3(BJ)": 1.77}, "band_edges_from_the_vacuum_eV": {"r²SCAN+rVV10": {"highest_filled": -4.72, "lowest_empty": -3.35}, "HSE06-D3(BJ)": {"highest_filled": -4.9, "lowest_empty": -3.14}}, "dipole_e_Å": 0.14}, {"state": "the leaving gas", "is": "a molecule of C₂H₆", "lengths_Å": {"H74–C90": 1.09}, "bonded_neighbours_Å": {"H74": "C90 1.09", "C90": "H74 1.09, H94 1.09, H95 1.09, C89 1.52"}, "loewdin_charges_e": {"H74": 0.2, "C90": -0.44, "mean of all atoms": 0.04}, "homo_lumo_gap_eV": {"r²SCAN+rVV10": 8.37, "HSE06-D3(BJ)": 8.77}}]}, "structures": {"about": "Positions in Å of the reacting groups and the atoms that hold them, with the vacuum along +z. The slab is periodic in its plane, so two bonded atoms may be printed a cell apart. The minima and saddles are r²SCAN+rVV10's.", "the path's start": "Ge42 7.15 6.99 13.99; Ge47 9.99 9.81 14.02; Ge50 9.03 7.93 15.26; Ge53 10.79 6.16 15.25; H74 8.66 8.30 16.71; Zn81 10.06 9.37 18.47; C82 12.81 8.87 19.26; C83 11.62 8.24 18.52; H84 13.69 8.22 19.25; H85 13.11 9.82 18.81; H86 12.57 9.08 20.30; H87 11.36 7.28 18.98; H88 11.91 8.00 17.49; C89 8.42 11.55 17.43; C90 8.55 10.58 18.60; H91 8.29 11.03 16.48; H92 7.57 12.23 17.55; H93 9.32 12.18 17.33; H94 8.64 11.13 19.54; H95 7.63 9.98 18.69", "the saddle": "Ge42 7.17 7.01 14.02; Ge47 9.96 9.77 13.99; Ge50 8.98 7.98 15.37; Ge53 10.76 6.20 15.26; H74 8.32 8.88 16.94; Zn81 9.66 8.81 17.87; C82 12.06 9.45 19.43; C83 11.37 8.34 18.65; H84 13.01 9.11 19.85; H85 12.29 10.31 18.79; H86 11.45 9.82 20.25; H87 11.17 7.47 19.29; H88 12.01 7.97 17.84; C89 8.31 11.35 17.67; C90 7.90 9.94 18.09; H91 8.46 11.41 16.59; H92 7.54 12.08 17.92; H93 9.24 11.67 18.14; H94 7.84 9.82 19.18; H95 6.92 9.68 17.70", "the path's end": "Ge42 7.19 7.01 13.98; Ge47 9.97 9.80 14.02; Ge50 8.99 7.98 15.35; Ge53 10.76 6.20 15.26; H74 6.96 11.36 19.11; Zn81 8.08 8.32 17.50; C82 8.15 8.76 20.41; C83 7.24 8.35 19.25; H84 7.62 8.74 21.37; H85 9.01 8.10 20.50; H86 8.54 9.77 20.28; H87 6.37 9.01 19.19; H88 6.84 7.34 19.42; C89 8.60 11.48 17.69; C90 7.65 12.10 18.70; H91 8.05 11.07 16.83; H92 9.30 12.21 17.29; H93 9.20 10.68 18.13; H94 8.20 12.54 19.53; H95 7.05 12.89 18.24"}, "run_times": ["search for the step's paths with the learned potential PET-MAD and D3(BJ) (95 atoms): 2,611 s on 16 vCPUs (AMD EPYC).", "first guesses at the step's saddles with the learned potential PET-MAD and D3(BJ) (95 atoms): 366 s on 16 vCPUs (AMD EPYC).", "searches for saddles and their ends with a learned potential, and not DFT, 3 runs (95 atoms): 19 to 92 s each on one shared H100.", "turning groups about their bonds, with no energies: 2 s on 4 vCPUs (Intel Xeon).", "relaxations with a learned potential, and not DFT, 2 runs (87 to 95 atoms): 23 to 36 s each on one shared H100.", "checks of the proposed structures with the learned potential PET-MAD and D3(BJ), 2 runs (95 atoms): 31 to 111 s each on 8 vCPUs (Intel Xeon).", "r²SCAN+rVV10 relaxation in our DFT code, with the learned potential PET-MAD choosing the steps, 10 runs (80 to 95 atoms): 43 to 338 s each on 16 vCPUs (AMD EPYC, Intel Xeon).", "r²SCAN+rVV10 single point in our DFT code, with a search for lower electronic states, 13 runs (80 to 95 atoms): 123 to 819 s each on 16 vCPUs (AMD EPYC, Intel Xeon, Intel Xeon 6975P-C).", "r²SCAN+rVV10 relaxation of a molecule in our DFT code, with the learned potential PET-MAD choosing the steps, 3 runs (8 to 15 atoms): 26 to 52 s each on 8 vCPUs (AMD EPYC, Intel Xeon).", "r²SCAN+rVV10 single point of a molecule in our DFT code, with a search for lower electronic states, 3 runs (8 to 15 atoms): 25 to 47 s each on 8 vCPUs (AMD EPYC, Intel Xeon).", "r²SCAN+rVV10 search for saddles and their ends in our DFT code, with the learned potential PET-MAD choosing the steps (95 atoms): 2,991 s on 16 vCPUs (Intel Xeon).", "search for the lowest product with the learned potential PET-MAD and D3(BJ) (95 atoms): 395 s on 16 vCPUs (AMD EPYC).", "rev-vdW-DF2 single point of a molecule in our DFT code, with a search for lower electronic states, 2 runs (8 to 15 atoms): 25 s each on 8 vCPUs (Intel Xeon).", "RPBE single point of a molecule in our DFT code, with a search for lower electronic states, 2 runs (8 to 15 atoms): 5 to 13 s each on 8 vCPUs (AMD EPYC, Intel Xeon).", "HSE06-D3(BJ) single point of a molecule in our DFT code, with a search for lower electronic states, 2 runs (8 to 15 atoms): 10 to 45 s each on 8 vCPUs (AMD EPYC, Intel Xeon).", "ωB97M-V single point of a molecule in our DFT code, with a search for lower electronic states, 2 runs (8 to 15 atoms): 75 to 111 s each on 8 vCPUs (AMD EPYC, Intel Xeon).", "rev-vdW-DF2 single point in our DFT code, with a search for lower electronic states (80 atoms): 61 s on 16 vCPUs (AMD EPYC).", "RPBE single point in our DFT code, with a search for lower electronic states (80 atoms): 61 s on 16 vCPUs (AMD EPYC).", "HSE06-D3(BJ) single point in our DFT code, with a search for lower electronic states (80 atoms): 19 s on one H200.", "ωB97M-V single point in our DFT code, with a search for lower electronic states (80 atoms): 48 s on one H200.", "rev-vdW-DF2 single points on 4 structures in our DFT code, with a search for lower electronic states (95 atoms): 808 s on 16 vCPUs (Intel Xeon).", "RPBE single points on 4 structures in our DFT code, with a search for lower electronic states (95 atoms): 338 s on 16 vCPUs (AMD EPYC).", "HSE06-D3(BJ) single points on 4 structures in our DFT code, with a search for lower electronic states (95 atoms): 94 s on one H100.", "ωB97M-V single points on 4 structures in our DFT code, with a search for lower electronic states (95 atoms): 239 s on one H100.", "r²SCAN+rVV10 force constants by finite differences in our DFT code, 5 runs (80 to 95 atoms): 410 to 4,574 s each on 16 vCPUs (AMD EPYC, Intel Xeon).", "r²SCAN+rVV10 force constants by finite differences in our DFT code, 2 runs (8 to 15 atoms): 201 to 763 s each on 8 vCPUs (Intel Xeon).", "single points of a molecule or a capped cluster in HSE06-D3(BJ), ωB97M-V, r²SCAN+rVV10, in a triple-zeta basis, in our DFT code, 7 runs (8 to 29 atoms): 10 to 132 s each on 8 vCPUs (AMD EPYC, AMD EPYC 9755, Intel Xeon).", "CCSD(T) of a molecule or a capped cluster in a triple-zeta basis, with MP2 in a quadruple-zeta one, in our DFT code (14 atoms): 112 s on 16 vCPUs (Intel Xeon).", "CCSD(T) of a molecule or a capped cluster in a triple-zeta basis, with MP2 in a quadruple-zeta one, in our DFT code, 2 runs (8 to 15 atoms): 12 to 60 s each on 8 vCPUs (AMD EPYC, Intel Xeon).", "CCSD(T) of a molecule or a capped cluster in a triple-zeta basis, with MP2 in a quadruple-zeta one, in our DFT code, 4 runs (21 to 29 atoms): 64 to 719 s each on 32 vCPUs (AMD EPYC, Intel Xeon)."]}